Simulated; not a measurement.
{"what": "The passage of one Na atom through monolayer 1H-MoS₂ with one S vacancy in the upper face, at 4% biaxial tension.", "series": ["Metals through monolayer 1H-MoS₂ with one S vacancy in the upper face, at 4% biaxial tension (the metal changes)", "Na through monolayer 1H-MoS₂ with one S vacancy in the upper face, under biaxial tension (the strain changes)"], "method": "Plane-wave PAW DFT in our DFT code, with a smooth cutoff about 450 eV, Gaussian smearing of 0.01 eV, a dipole correction and a search for lower electronic states at each minimum and top. Structures, and every value that names no other method, are from r²SCAN+rVV10 on Γ alone, at its own lattice constant. The values of HSE06+rVV10, rev-vdW-DF2, RPBE are single points at those structures, and not their own minima or saddles. HSE06's rVV10 has our DFT code's own fitted damping. RPBE has no dispersion. Each value under energies includes the change that r²SCAN+rVV10 gave on a Γ-centred 3×3 k-mesh. The periodic cell is neutral, with one guest, and the sheet free-standing, with no substrate, metal film or field. Energies are static, with no zero-point or thermal terms, and with collinear spin and no spin–orbit coupling.", "search": "The learned potential PET-MAD-S 1.6 proposed the structures: it dropped the atom on up to ten spots of each face (or of one, where they're alike) and put it at 16 random places in the sheet, all within 2.5 Å of the defect's middle, and relaxed 14 ways through, of which 2 had their minima relaxed in DFT. The minima and tops given here were then relaxed in r²SCAN+rVV10, with every atom free and the cell fixed, the tops by a climbing elastic band. The atom was also dropped into the widest channel in r²SCAN+rVV10 itself. The path is the lowest over all those hops, which may be joined through copies by symmetry. Hops that looked far lower than the highest weren't climbed. No path was tried on which the atom stays behind in place of one of the sheet's, so a lower route may exist. The landings and the path were chosen on the coarser k-mesh. In choosing the deepest minimum, two more within 0.15 eV of the lowest were also compared on the finer one.", "lab_check": "The barriers are unchecked, as we found no measured one for a metal's passage through a known opening. Against related measurements, mostly on supported sheets or bulk crystals, r²SCAN+rVV10 missed two of our marks. Taking a top under the free atom's energy plus 0.3 eV as passable, it gave 4 of 5 reported outcomes (3 of them inferred with DFT's help), but not the only one that was blocked, Au at bilayer silica. For K on graphene it gave a binding 46% (0.46 eV) stronger, and a height just over 7% lower, than those on graphite, against marks of 25% and 7%. It met our marks on 6 bond lengths in graphene's holes (1.2% off on average; 4 are EXAFS fits of N-doped carbon powders) and on adatoms' sites and magnetism (5 of 6 right, but not Co's site).", "known_errors": "The search can miss a lower path or minimum. A second one, with other random starts and twice the effort, moved 5 of 58 random cases' barriers by over 0.1 eV: one down by 0.4 eV (53%), and four up by 8 to 14%. Another learned potential led DFT to a barrier over 0.1 eV lower in 2 of 27 (by 4 to 5%), and to such a deeper minimum in 1 of 28 (by 7% of its binding). Cells about twice as large moved 10 barriers by 0.05 eV on average (1.5% of their mean, but 45% of the smallest), and their binding energies by up to 7%, though the cases that depend most on the k-mesh weren't among them. In 4 cases VASP, on the same structures, differed by up to 0.02 eV in the barrier (at most 8%) and up to 0.13 eV in the binding energy (29% of that one).", "definitions": "A minimum counts if the guest has pulled none of the sheet's atoms from its place and lies within 3.3 Å of the defect's axis, or else only where no other was found. A landing is the lowest such one that an atom dropped from that side relaxed into, which can lie within the sheet, or at which the proposed paths stopped at over 2.1 Å from the middle on that side, if the way from there has the same top. A barrier is the path's top over that landing, so it leaves out the energy to get away again afterwards. The binding energy is the free atom's and the empty sheet's, less that of the deepest minimum that counts, which needn't lie on the path. A height is over the sheet's middle plane, as that lies about the atom. The solid metal is bcc Na.", "empty_sheet": {"cell": "Mo27S53", "unstrained_lattice_constant_A": 3.172, "faces_are_alike": false, "widest_straight_channel_radius_to_the_nuclei_A": 1.86, "cell_moment_muB": {"r²SCAN+rVV10": 0.0, "HSE06+rVV10": 0.0, "rev-vdW-DF2": 0.0, "RPBE": 0.0}, "highest_filled_and_lowest_empty_level_from_the_upper_vacuum_eV": {"r²SCAN+rVV10": [-5.86, -5.12], "HSE06+rVV10": [-6.14, -5.01]}, "about": "This is the lowest form that was found from starts near the plain cut. One whose atoms have hopped to other sites could be lower.", "largest_move_as_the_opening_relaxed_A": 0.09}, "free_atom_moment_muB": {"r²SCAN+rVV10": 1.0, "HSE06+rVV10": 1.0, "rev-vdW-DF2": 1.0, "RPBE": 1.0}, "energies": {"barrier_from_above_eV": {"r²SCAN+rVV10": 4.84, "HSE06+rVV10": 4.17, "rev-vdW-DF2": 4.92, "RPBE": 5.11}, "barrier_from_below_eV": {"r²SCAN+rVV10": 4.74, "HSE06+rVV10": 4.15, "rev-vdW-DF2": 4.7, "RPBE": 4.87}, "binding_energy_eV": {"r²SCAN+rVV10": 2.78, "HSE06+rVV10": 2.95, "rev-vdW-DF2": 2.37, "RPBE": 2.16}, "top_over_the_free_atom_eV": {"r²SCAN+rVV10": 2.06, "HSE06+rVV10": 1.23, "rev-vdW-DF2": 2.54, "RPBE": 2.95}, "deepest_minimum_over_the_solid_metal_eV": {"r²SCAN+rVV10": -1.65}, "top_over_the_solid_metal_eV": {"r²SCAN+rVV10": 3.2}, "deepest_minimum_over_an_adatom_on_the_perfect_sheet_eV": {"r²SCAN+rVV10": -0.64, "HSE06+rVV10": -0.76, "rev-vdW-DF2": -0.58, "RPBE": -0.68}, "top_over_an_adatom_on_the_perfect_sheet_eV": {"r²SCAN+rVV10": 4.2, "HSE06+rVV10": 3.41, "rev-vdW-DF2": 4.33, "RPBE": 4.43}}, "agreement": {"barrier_from_above": "The 4 functionals span 0.94 eV (19% of r²SCAN+rVV10's value), and agree on the sign.", "binding_energy": "The 4 functionals span 0.79 eV (28% of r²SCAN+rVV10's value), and agree on the sign.", "top_over_the_free_atom": "The 4 functionals span 1.72 eV (83% of r²SCAN+rVV10's value), and agree on the sign."}, "rates": {"about": "log₁₀ of the passages a second of an atom at the upper landing, by Arrhenius's law with an assumed, and not calculated, attempt frequency of 10¹³ per second. It leaves out getting away on the far side, and the atom's leaving by easier ways.", "at_100_C": {"r²SCAN+rVV10": -52.4, "HSE06+rVV10": -43.3, "rev-vdW-DF2": -53.4, "RPBE": -56.0, "spread_in_decades": 12.7}, "at_400_C": {"r²SCAN+rVV10": -23.2, "HSE06+rVV10": -18.2, "rev-vdW-DF2": -23.8, "RPBE": -25.3, "spread_in_decades": 7.0}}, "landing_from_above": {"height_A": 2.7, "nearest_neighbours_A": {"S": [3.1, 3.1], "Mo": [3.29, 3.29]}, "guest_hirshfeld_moment_muB": 0.01, "guest_bader_charge_e": 0.89, "largest_move_of_a_sheet_atom_A": 0.1, "cell_moment_muB": {"r²SCAN+rVV10": 1.0, "HSE06+rVV10": 1.0, "rev-vdW-DF2": 1.0, "RPBE": 1.0}, "highest_filled_and_lowest_empty_level_from_the_upper_vacuum_eV": {"r²SCAN+rVV10": [-5.29, -4.65], "HSE06+rVV10": [-5.73, -4.57]}}, "landing_from_below": {"height_A": -3.47, "nearest_neighbours_A": {"S": [2.75, 2.78, 2.79], "Mo": [3.43]}, "guest_hirshfeld_moment_muB": 0.0, "guest_bader_charge_e": 0.91, "largest_move_of_a_sheet_atom_A": 0.11, "cell_moment_muB": {"r²SCAN+rVV10": 1.0, "HSE06+rVV10": 1.0, "rev-vdW-DF2": 1.0, "RPBE": 1.0}, "highest_filled_and_lowest_empty_level_from_the_upper_vacuum_eV": {"r²SCAN+rVV10": [-5.69, -5.05], "HSE06+rVV10": [-6.22, -4.97]}}, "top_of_the_path": {"height_A": -0.68, "nearest_neighbours_A": {"S": [2.37, 2.74, 2.75], "Mo": [2.54, 3.07, 3.08]}, "guest_hirshfeld_moment_muB": 0.01, "guest_bader_charge_e": 0.79, "sheet_bonds_opened": ["Mo–S from 2.39 to 4.89 Å"], "sheet_bonds_made": ["Mo–S from 4.13 to 2.49 Å", "Mo–S from 4.10 to 2.51 Å"], "largest_move_of_a_sheet_atom_A": 1.71, "cell_moment_muB": {"r²SCAN+rVV10": 1.0, "HSE06+rVV10": 1.0, "rev-vdW-DF2": 1.0, "RPBE": 1.0}, "highest_filled_and_lowest_empty_level_from_the_upper_vacuum_eV": {"r²SCAN+rVV10": [-5.81, -5.34], "HSE06+rVV10": [-6.16, -5.19]}, "energy_of_bending_the_sheet_alone_eV": 3.75}, "path": {"about": "From above to below, in r²SCAN+rVV10, without the finer mesh. Energies count from the landing from above, and the images' include the smearing's entropy.", "steps": [{"minimum_eV": 0.0, "height_A": 2.7, "nearest_neighbours_A": {"S": [3.1, 3.1], "Mo": [3.29, 3.29]}}, {"hop": "climbed", "top_eV": 4.79, "images_height_A": [2.7, 2.19, 1.79, 1.13, -0.68, -2.22, -3.25, -3.29, -3.47], "images_eV": [0.0, 0.93, 1.49, 3.13, 4.79, 3.66, 2.17, 1.3, 0.1], "images_cell_moment_muB": [1.0, 1.0, 1.0, 1.0, 1.0, 1.0, 1.0, 1.0, 1.0]}, {"minimum_eV": 0.1, "height_A": -3.47, "nearest_neighbours_A": {"S": [2.75, 2.78, 2.79], "Mo": [3.43]}}], "crosses_this_far_from_the_axis_A": 1.2, "higher_paths_tops_eV": [5.69]}, "structures": {"about": "Cartesian positions in Å, from r²SCAN+rVV10, of the guest and of 24 of the sheet's atoms about its way.", "cell": [[14.847, 8.572, 0.0], [-14.847, 8.572, 0.0], [0.0, 0.0, 17.0]], "empty": ["Mo 3.27 -1.89 -0.02", "Mo 1.63 0.94 -0.04", "S 3.23 0.00 1.50", "S 3.29 0.02 -1.54", "Mo 4.94 0.95 0.00", "Mo -1.63 0.94 -0.04", "S 0.00 0.00 -1.51", "S -1.61 2.80 1.50", "S -1.66 2.84 -1.54", "Mo 0.00 3.77 -0.02", "S 1.61 2.80 1.50", "S 1.66 2.84 -1.54", "Mo 3.30 3.80 0.00", "S 4.94 2.86 1.53", "S 4.95 2.86 -1.51", "Mo -3.27 -1.89 -0.02", "S -1.62 -2.80 1.50", "S -1.62 -2.86 -1.54", "Mo 1.64 -4.75 0.00", "Mo 0.00 -1.89 -0.04", "S 1.62 -2.80 1.50", "S 1.62 -2.86 -1.54", "S -3.23 0.00 1.50", "S -3.29 0.02 -1.54"], "landing_from_above": ["Na 0.36 -0.21 2.66", "Mo 3.29 -1.90 -0.01", "Mo 1.66 1.00 -0.11", "S 3.22 0.01 1.48", "S 3.33 -0.01 -1.56", "Mo 4.94 0.96 0.00", "Mo -1.63 0.94 -0.05", "S 0.01 0.00 -1.54", "S -1.60 2.80 1.50", "S -1.66 2.85 -1.54", "Mo 0.00 3.80 -0.02", "S 1.62 2.82 1.49", "S 1.66 2.90 -1.58", "Mo 3.29 3.82 0.00", "S 4.94 2.86 1.52", "S 4.95 2.86 -1.51", "Mo -3.29 -1.90 -0.02", "S -1.64 -2.81 1.49", "S -1.68 -2.89 -1.58", "Mo 1.64 -4.76 0.00", "Mo -0.04 -1.94 -0.11", "S 1.60 -2.80 1.48", "S 1.67 -2.88 -1.56", "S -3.23 -0.01 1.50", "S -3.30 0.01 -1.54"], "landing_from_below": ["Na 1.59 0.90 -3.50", "Mo 3.30 -1.92 -0.01", "Mo 1.69 1.01 -0.07", "S 3.26 0.00 1.48", "S 3.34 -0.02 -1.54", "Mo 4.96 0.95 0.00", "Mo -1.69 0.97 -0.06", "S -0.01 -0.01 -1.46", "S -1.63 2.82 1.50", "S -1.67 2.87 -1.55", "Mo -0.01 3.81 -0.01", "S 1.62 2.84 1.49", "S 1.66 2.91 -1.56", "Mo 3.30 3.83 -0.01", "S 4.94 2.86 1.51", "S 4.96 2.86 -1.51", "Mo -3.29 -1.90 -0.01", "S -1.64 -2.83 1.50", "S -1.68 -2.89 -1.56", "Mo 1.65 -4.77 -0.01", "Mo -0.03 -1.98 -0.08", "S 1.62 -2.83 1.49", "S 1.68 -2.89 -1.55", "S -3.25 -0.01 1.50", "S -3.32 0.00 -1.55"], "top_of_the_path": ["Na 1.05 0.59 -0.77", "Mo 3.38 -1.93 0.00", "Mo 3.11 1.79 0.11", "S 3.56 -0.08 1.59", "S 3.62 -0.03 -1.48", "Mo 5.36 0.70 0.09", "Mo -1.99 0.78 -0.35", "S -0.73 -0.41 -1.97", "S -1.60 2.61 1.34", "S -1.61 2.85 -1.62", "Mo 0.01 3.89 -0.02", "S 1.70 3.12 1.58", "S 1.79 3.14 -1.48", "Mo 3.28 4.29 0.09", "S 4.86 2.80 1.57", "S 4.86 2.80 -1.37", "Mo -3.47 -2.00 -0.09", "S -1.77 -2.86 1.40", "S -1.96 -3.11 -1.69", "Mo 1.62 -4.69 -0.05", "Mo -0.32 -2.12 -0.34", "S 1.48 -2.69 1.34", "S 1.67 -2.81 -1.62", "S -3.36 -0.10 1.40", "S -3.68 -0.13 -1.69"]}, "run_times": ["relaxation with r²SCAN+rVV10 in our DFT code (3 atoms): 6 s on 8 vCPUs (AMD EPYC).", "starting structures, relaxed by the learned potential PET-MAD-S 1.6 (80 atoms): 50 s on 4 vCPUs (AMD EPYC).", "r²SCAN+rVV10 relaxations in our DFT code, with searches for lower electronic states, 22 runs (80 to 81 atoms): 116 to 840 s each on 16 vCPUs (AMD EPYC, Intel Xeon).", "a search for resting places and paths, by the learned potential PET-MAD-S 1.6 (81 atoms): 988 s on 8 vCPUs (AMD EPYC).", "r²SCAN+rVV10 climbing elastic band in our DFT code, with a search for lower electronic states at its top, 2 runs (81 atoms): 2,270 to 2,516 s each on 16 vCPUs (AMD EPYC, Intel Xeon).", "single points in our DFT code, with searches for lower electronic states, by r²SCAN+rVV10, rev-vdW-DF2, RPBE, 7 runs (1 to 81 atoms): 30 to 1,821 s each on 16 vCPUs (AMD EPYC, AMD EPYC 9755, Intel Xeon).", "HSE06+rVV10 single point in our DFT code, started from r²SCAN+rVV10's, with searches for lower electronic states, 3 runs (81 atoms): 38 to 64 s each on one H100.", "single points in our DFT code, with searches for lower electronic states, by r²SCAN+rVV10 (80 atoms): 612 s on 16 vCPUs (Intel Xeon).", "HSE06+rVV10 single point in our DFT code, started from r²SCAN+rVV10's, with searches for lower electronic states, 2 runs (1 to 80 atoms): 17 to 89 s each on one H200.", "r²SCAN+rVV10 relaxation of the solid metal in our DFT code (1 atoms): 9 s on 8 vCPUs (AMD EPYC)."]}